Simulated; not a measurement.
{"formula": "V6CoAl", "space_group": "Pm-3", "property": "Bader charges", "method": {"name": "r²SCAN, with Bader's analysis of the density", "program": "our DFT code", "known_error": "In our tests on over 100 crystals, our DFT code's and VASP's mean charges of an element differed by 0.01 e in the median, and by about 0.3 e at most, in perchlorates, where our DFT code's match a calculation with all the electrons."}, "notes": ["A Bader charge is not an oxidation state: in a salt it's usually smaller, and in an alloy it also counts how the atoms share the space.", "Our own script averages the atoms' charges, and gives any maximum of the density on a bond between two like atoms of a non-metal or metalloid to those atoms.", "Electrons between the atoms, as in an electride, count as an atom's unless the density has a maximum there.", "The remaining notes are on the crystal's structure and ground state.", "r²SCAN puts the magnetic metals Cr, Fe and Co too low in energy beside many of their compounds, so one that has been made can seem unstable, most of all where that element is among its competing phases."], "values": {"mean_charges_e": {"V": 0.32, "Co": -1.56, "Al": -0.34}, "mean_basin_volumes_Å3": {"V": 12.2, "Co": 16.5, "Al": 13.8}}, "structure": {"cell": {"a": 4.691}, "sites": [["V", "6f", 0.2432, 0, 0.5], ["Co", "1a", 0, 0, 0], ["Al", "1b", 0.5, 0.5, 0.5]], "relaxed_in": "r²SCAN", "starting_structure": "a calculated one from the Open Quantum Materials Database"}, "ground_state": {"method": "r²SCAN", "program": "our DFT code", "energy_above_hull_meV_per_atom": 62, "magnetic_order": "none"}, "run_times": {"this_property": ["Our DFT code, r²SCAN single point with Bader charges (8 atoms, 864 k-points): 23 s on 4 vCPUs (AMD EPYC)."]}}